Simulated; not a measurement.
{"film": "amorphous Ga–Zn oxide (Ga:Zn = 1:2)", "defect": "an oxygen vacancy", "series": "Oxygen vacancies in amorphous Ga–Zn oxide (Ga:Zn = 1:2), from site to site", "method": "Plane-wave PAW DFT in our DFT code, at the one k-point (¼, ¼, ¼) and at the film's own fixed lattice. r²SCAN found the structures, with the middle of a smooth cutoff at 330 eV in the searches and then at 540 eV. HSE06, DD-PBE0 and HISS are single points at those structures, at 510 eV. DD-PBE0 has 1/ε∞ = 0.302 of exact exchange, by the film's calculated ε∞, and HISS is a double range-separated hybrid. An even number of electrons was relaxed without spin, and then tested for a lower magnetic state in r²SCAN, but in the hybrids only at saddles with a narrow gap. \"HSE06, relaxed\" is no single point, but has each structure converged again in HSE06. At each charge DFT relaxed starting structures about the site, and for a full shell that stayed there a learned potential proposed more. The lowest form at the site was taken, which needn't be the lowest in the cell. Where hops were searched, it then settled, step by step, into any lower minimum that it reaches with its electrons kept, either over less than 0.2 eV or, if that minimum is no hop away, by a way no higher than its lowest hop. Values are for the settled form unless they say otherwise. A vacancy lies at that O site of the perfect film which is left over when all O are matched to those by the least movement, so it can move while trapped electrons stay on some of the same metals. An ionised one often settles at another site, and its main level then includes that move. Annealing, which wasn't done, would let an ionised one find lower sites and the glass close up further about it, and so raise its levels. A formation energy has the Fermi level at the conduction edge, counts O from ½O₂ and H from ½H₂ at rest, and has Kumagai and Oba's correction for a charge's images. A level (q/q′) is the Fermi level at which those charges tie. Levels are counted from the same method's conduction edge in the perfect cell, with its atoms at rest, so a negative one is in the gap and a positive one in the band. That edge is at Γ, from a 2×2×2 mesh. Electrons that spread over more than a quarter of the atoms are the band's, and give no value. Atoms' shares and charges, lengths and harmonic wavenumbers are r²SCAN's. A free energy adds the ideal gas and three modes for each atom that comes or goes, and no other change in the film's vibrations or edges. To see whether the glass itself had relaxed, each full shell's form was undone, with any missing O put back in the best of up to 25 holes. A form one hop away wasn't, and may include such a gain. It's the end of one of the lowest few hops, and others may end lower. In, Ga and Zn count as bonded to O within 2.65, 2.35 and 2.5 Å, and to H within 2.45, 2.2 and 2.25. A bond to O is broken or made if it passes that by 0.15 Å on both sides. Coordinates are in Å from the O, the vacant site, the H or the middle of two H.", "film's_making": "The film is modelled by 7 cubic, periodic and stoichiometric cells of 156 atoms, with no surface and no hydrogen of their own. A learned potential cooled each from a melt, at 30 K/ps from 1,900 to 700 K, at no pressure. Most compositions were cooled more slowly, but those like this one then tend to crystallise. 1 more of this film's cells was dropped for beginning to crystallise. r²SCAN relaxed the cells to zero pressure, though a cube keeps a shear stress of about 1 GPa, and aged them: it put a vacancy (neutral, and +2) or a proton at each O, or a hydride beside each metal atom, relaxed, undid that and relaxed again, and kept any form that was over 0.04 eV lower with no O–O or metal–metal bond. A wider search can still find lower ones. A sputtered or ALD film isn't made so, and its structure may differ.", "known_errors": "At 34 sites r²SCAN's search was repeated with twice the effort and another seed. Of their 60 forms, 49 kept their energy within 0.05 eV. Seven came out lower, by up to 0.4 eV (about 30% of r²SCAN's gap), and four higher, by up to 0.75. Forms in five compositions were relaxed again in cells eight times as large, in r²SCAN at the lower cutoff and with no new search. Some bare vacancies then gave their electrons to the band, and fell by 0.4 to 1.5 eV (30% of r²SCAN's gap or more), so the small cell can hold forms that a film wouldn't. They were all three neutral ones whose filled level lay within 0.3 eV of the conduction edge, three of 13 from there to 0.7, and seven of nine at +1 within 0.6, but none of 13 deeper forms. With electrons kept at the defect, 39 levels moved by 0.05 eV (root mean square; 4% of that gap), and 81 formation energies by 0.06, but 20 others, in which more than five atoms move over 0.5 Å, by 0.18 (15%). At the same structures, 16 r²SCAN levels differed in VASP by 0.04 eV, and 40 formation energies by 0.07 (root mean squares; 3 and 5% of the gap). From each method's conduction edge, 29 levels lay on average 0.57 eV higher in r²SCAN than in the RPA with G₀W₀'s edge, and 0.40 higher in HSE06 (19 and 14% of G₀W₀'s gap). DD-PBE0's and HISS's differed from the RPA's by 2 and 5% of it (root mean squares), though their gaps are 17% wider. Where the ionised vacancy barely stays at its site, how far it settles depends on the search. ", "lab_check": "We found no measured thermodynamic level or formation energy of this defect in an amorphous film, so those and their trends with composition are unchecked. In crystalline ZnO, each method makes the vacancy deep, with no stable +1 charge, as is observed. Its filled level's depth there was 32% (1.0 eV) less than its absorption peak's energy in HSE06, which misses our bar of 0.8 eV, and 9 to 11% less in DD-PBE0 and HISS. With no bar set, 53 neutral vacancies' filled levels in amorphous InGaZnO₄ were compared with the mean optical depths of states in two sorts of transistor, which were put down to vacancies only by comparison with DFT. On average HSE06's were 17 and 31% too shallow, DD-PBE0's 36 and 13% too deep, and HISS's within 15%. HSE06's gap of amorphous InGaZnO₄ is 21% under measured ones, and DD-PBE0's and HISS's are 8 to 9% over.", "cell": {"atoms": "Ga24 Zn48 O84", "side_Å": 12.54, "film's_density_g/cm³": 5.14}, "site": "cell 6, site 99 (Ga3Zn), an O that was chosen at random, apart from its cell's others", "that_O_in_the_perfect_film": {"its_metals_(and_how_many_O_each_has)": "Ga at 1.87 Å (4 O), Ga at 1.91 Å (4 O), Ga at 1.99 Å (4 O), Zn at 2.23 Å (4 O)", "Bader_charge_e": -1.34, "electron's_potential_energy_over_the_mean_at_O_eV": -0.88, "atoms_within_3.5_Å_xyz": "O 0.00 0.00 0.00; Ga 0.01 -1.87 0.07; Ga 1.28 0.76 -1.19; Ga -0.69 0.60 1.77; Zn -1.83 0.88 -0.92; O -2.28 0.92 0.95; O 0.33 2.06 1.92; O -2.09 -0.87 -1.72; O 1.67 -2.20 0.79; O -1.60 -2.21 0.91; O 0.71 2.51 -1.28; O 1.11 -0.29 -2.72; O 3.00 0.56 -0.58; O 0.00 -2.69 -1.57; Ga -0.57 -1.25 -2.82; O -0.72 -0.48 3.25; Zn 0.31 3.40 0.49"}, "cell's_gap_eV": {"r²SCAN": 1.54, "HSE06": 2.76, "DD-PBE0": 3.98, "HISS": 3.66, "HSE06, relaxed": 2.77}, "calculated_static_permittivity_in_the_correction": 10.6, "charges": [{"charge": "+2", "starting_structures": "28, of which 11 went to another place or bonding", "has_settled_at_another_O_site": {"its_metals_(and_how_many_O_each_has)": "Ga at 1.86 Å (4 O), Ga at 1.94 Å (5 O), Zn at 2.10 Å (4 O)", "Bader_charge_e": -1.31, "electron's_potential_energy_over_the_mean_at_O_eV": -0.06}, "from_the_chosen_site_Å": 2.95, "film's_change": {"furthest_move": "O by 2.91 Å", "move_over_0.5_Å": "2 O, 2 Ga and 2 Zn", "bonds_broken": "1 Ga–O and 2 Zn–O", "bonds_made": "4 Ga–O and 3 Zn–O"}, "atoms_within_3.5_Å_xyz": "O -2.15 -0.04 -1.27; Zn 1.95 -0.28 -2.04; O -1.22 0.23 2.63; Ga 0.15 1.49 2.52; O -1.34 -2.43 1.05; Ga -2.55 -1.52 -0.17; Zn 0.18 -2.95 -0.69; O 1.84 0.93 2.25; O 1.42 -2.07 -1.94; O -0.46 2.92 1.53; O -1.61 -2.47 -1.56; Ga -1.16 -1.62 2.69; Zn -2.34 1.87 -1.50; Ga -1.62 -1.01 -2.77; O -0.69 2.50 -2.20; O 1.72 -2.97 0.63", "formation_energy_eV": {"r²SCAN": 3.82, "HSE06": 4.21, "DD-PBE0": 5.24, "HISS": 5.19, "HSE06, relaxed": 4.23}, "of_which_the_images'_correction_in_r²SCAN_eV": 0.55, "a_lower_form_one_hop_away": {"hop": "the vacancy moves", "barrier_in_r²SCAN_eV": 0.76, "formation_energy_eV": {"r²SCAN": 3.33, "HSE06": 3.72, "DD-PBE0": 4.8, "HISS": 4.74, "HSE06, relaxed": 3.74}, "notes": ["This site's list of hops leaves it out, as its search keeps only one for each place and each highest saddle.", "As an exception, this one was undone too, in r²SCAN at the lower cutoff, which showed no gain of the film's own of over 0.05 eV."]}, "formation_energy_at_the_chosen_site,_before_it_settles_eV": {"r²SCAN": 3.93, "HSE06": 4.3, "DD-PBE0": 5.35, "HISS": 5.26, "HSE06, relaxed": 4.31}}, {"charge": "+1", "starting_structures": "3", "trapped_electrons": {"of_the_highest_filled_level": "Ga with 3 O has 19% (and gains 0.44 e), Ga with 3 O has 14% (and gains 0.34 e)", "closest_of_those_metals": "Ga–Ga at 3.01 Å, against 3.18 in the perfect film"}, "film's_change": {"furthest_move": "Ga by 0.36 Å"}, "trapped_electrons'_Kohn–Sham_level_eV": {"r²SCAN": -1.56, "HSE06": -2.37, "DD-PBE0": -3.48, "HISS": -3.05, "HSE06, relaxed": -2.25}, "formation_energy_eV": {"r²SCAN": 5.69, "HSE06": 5.88, "DD-PBE0": 6.53, "HISS": 6.75, "HSE06, relaxed": 5.89}, "of_which_the_images'_correction_in_r²SCAN_eV": 0.15}, {"charge": "0", "starting_structures": "38", "trapped_electrons": {"of_the_highest_filled_level": "Ga with 3 O has 14% (and gains 0.69 e), Ga with 3 O has 10% (and gains 0.48 e)", "closest_of_those_metals": "Ga–Ga at 2.62 Å, against 3.18 in the perfect film"}, "film's_change": {"furthest_move": "Ga by 0.33 Å"}, "atoms_within_3.5_Å_xyz": "Ga 0.11 -1.55 0.08; Ga 1.20 0.55 -1.05; Ga -0.73 0.50 1.86; Zn -1.88 1.01 -1.01; O -2.20 0.92 0.88; O 0.41 1.86 1.81; O 0.68 2.33 -1.22; O -1.51 -2.06 0.97; O -2.09 -0.79 -1.69; O 1.71 -2.17 0.82; O -0.01 -2.59 -1.47; O 1.13 -0.29 -2.74; O 3.00 0.52 -0.56; Ga -0.55 -1.25 -2.78; Zn 0.30 3.34 0.48", "trapped_electrons'_Kohn–Sham_level_eV": {"r²SCAN": -1.43, "HSE06": -2.27, "DD-PBE0": -3.36, "HISS": -2.91, "HSE06, relaxed": -2.2}, "formation_energy_eV": {"r²SCAN": 4.54, "HSE06": 4.36, "DD-PBE0": 4.5, "HISS": 4.86, "HSE06, relaxed": 4.35}, "a_lower_form_one_hop_away": {"hop": "the vacancy moves", "barrier_in_r²SCAN_eV": 0.43, "formation_energy_eV": {"r²SCAN": 4.43, "HSE06": 4.29, "DD-PBE0": 4.4, "HISS": 4.74, "HSE06, relaxed": 4.29}}}], "level_(+2/0)_from_the_conduction_edge_eV": {"r²SCAN": 0.36, "HSE06": 0.08, "DD-PBE0": -0.37, "HISS": -0.16, "HSE06, relaxed": 0.06}, "that_level_with_the_lower_forms_one_hop_away_eV": {"r²SCAN": 0.55, "HSE06": 0.28, "DD-PBE0": -0.2, "HISS": 0.0, "HSE06, relaxed": 0.27}, "stable_charge_at_the_conduction_edge,_before_any_hop": {"r²SCAN": "+2", "HSE06": "+2", "DD-PBE0": "0", "HISS": "0", "HSE06, relaxed": "+2"}, "those_methods_agree_on_it": false, "levels_with_every_charge_at_the_chosen_site_eV": {"(+1/0)": {"r²SCAN": -1.15, "HSE06": -1.52, "DD-PBE0": -2.03, "HISS": -1.88, "HSE06, relaxed": -1.53}}, "notes": ["At charge +2, the film doesn't go back once the defect is undone, but in r²SCAN stays 0.64 eV over where it began."], "note_on_the_runs": "A run of rough relaxations has up to four, with the time of all and the steps of the longest.", "run_times": ["rough r²SCAN relaxations of a search, in our DFT code, 32 runs (155 to 156 atoms): 66 to 1,230 s each on 4 vCPUs (AMD EPYC, AMD EPYC 9755, Intel Xeon).", "relaxations with a learned potential, and not DFT, 2 runs (155 atoms): 5 to 7 s each on one shared H100.", "r²SCAN relaxation and single point, in our DFT code, 7 runs (155 to 156 atoms): 233 to 594 s each on 8 vCPUs (AMD EPYC, AMD EPYC 9755, Intel Xeon).", "single points in HSE06, DD-PBE0, HISS, with the search for lower states, in our DFT code, 6 runs (155 to 156 atoms): 35 to 134 s each on one H100.", "HSE06 relaxation and single point, in our DFT code, 6 runs (155 to 156 atoms): 18 to 50 s each on one H100.", "the molecule O₂ in each method, in our DFT code (2 atoms): 43 s on one H200.", "r²SCAN force constants by finite differences, in our DFT code (156 atoms): 363 s on 8 vCPUs (AMD EPYC 9755).", "r²SCAN saddle search and single point, in our DFT code (155 atoms): 343 s on 8 vCPUs (AMD EPYC).", "single points in r²SCAN, HSE06, DD-PBE0, HISS, with the search for lower states, in our DFT code (156 atoms): 105 s on one H100.", "single points in HSE06, with the search for lower states, in our DFT code (156 atoms): 33 s on one H100."]}